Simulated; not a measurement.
{"formula": "BiVSbO6", "space_group": "C2/c", "property": "band gap", "method": {"name": "HSE06, without phonons or spin–orbit coupling, but for the values that name the coupling", "program": "dft", "known_error": "In our tests on seven magnetic oxides of Ti or V, HSE06's gap was 0.9 to 2.2 eV wider than the measured one."}, "notes": ["The least direct gap is taken within one spin.", "HSE06 can hold up moments and open a false gap in a compound that is really a metal, as many with one d electron or a mixed valence are.", "That is with the moments along c, and is only an estimate, since a magnet's band edges may be other states in the two methods.", "Coordinates of k are in the reciprocal axes of the conventional cell.", "The remaining notes are on the crystal's structure and ground state.", "r²SCAN+U can choose the wrong magnetic order, or give one to a crystal that really has none.", "A U can give moments to a compound with one d electron that really has none, as it does the metal SrVO₃, and VO₂, whose ions really pair.", "With a U, an order of the d orbitals can distort a crystal far more than it really does."], "caution": "The crystal's structure or ground state is in some doubt; see the notes after the results.", "values": {"band_gap_eV": 2.22, "gap_type": "indirect", "valence_top_at": "zone-boundary point k = (0, 1, 0)", "conduction_bottom_at": "zone-boundary point k = (0.5, 0.5, 0)", "least_direct_gap_eV": 2.26, "least_direct_gap_at": "zone-boundary point k = (0, 1, 0)", "band_gap_with_spin_orbit_eV": 2.16, "sizes_of_the_largest_moments_within_atomic_spheres_μB": {"V": 0.8}}, "structure": {"cell": {"a": 5.138, "b": 9.124, "c": 9.908, "beta": 91}, "sites": [["Bi", "4a", 0, 0, 0], ["V", "4e", 0, 0.3384, 0.25], ["Sb", "4e", 0, 0.664, 0.25], ["O", "8f", 0.1268, 0.496, 0.1409], ["O", "8f", 0.1817, 0.1845, 0.1403], ["O", "8f", 0.1931, 0.1852, 0.6437]], "relaxed_in": "r²SCAN+U (U = 1 eV on V)", "starting_structure": "a calculated one from the Alexandria database"}, "ground_state": {"method": "r²SCAN+U", "program": "dft", "energy_above_hull_meV_per_atom": 49, "band_gap_eV": 0.81, "band_gap_with_spin_orbit_eV": 0.76, "magnetic_order": "ferromagnetic", "kind_of_order_is_decided_in_this_method": false}, "notes_on_the_results": {"notes": ["Both edges belong to the majority spin.", "The gap with spin–orbit coupling is HSE06's, less the 0.06 eV that the coupling takes from the gap in r²SCAN+U on this structure.", "The coupling changes the ground state's gap, and its direct gaps on average, by so little that the bands are taken not to be inverted by it.", "The remaining notes are on the crystal's structure and ground state.", "The crystal's relaxation began in space group P-31c with 18 atoms in the primitive cell, and didn't keep that symmetry.", "The magnetic order is undecided, since the lowest states are too close to rank with confidence."]}, "run_times": {"this_property": ["HSE06 single point with band energies (18 atoms, 32 k-points, bands at 1 k-point, spin-polarised): 67 s on 16 vCPUs (AMD EPYC)."]}}